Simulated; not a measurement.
{"formula": "CsSmCdSe3", "space_group": "Cmcm", "property": "relaxed structure and ground state", "method": {"name": "HSEsol", "program": "our DFT code", "in_general": "The crystal is relaxed with density functional theory in our DFT code, a plane-wave PAW code, using HSEsol, a hybrid of PBEsol with a quarter of exact exchange at short range, with spin. DFT starts from a learned potential's guess (PET-MAD or PET-OMat) where that lies near the starting structure, and from the starting structure too where the guess goes far. A few collinear magnetic orders are tried wherever a moment survives, and the relaxation keeps the starting symmetry unless such an order lowers it. All this is at 0 K, for perfectly ordered crystals, without zero-point energy, spin–orbit coupling, a Hubbard U or long-range dispersion forces. Here r²SCAN relaxes each crystal first and searches its magnetic orders. HSEsol then relaxes it again on a coarser k-mesh, and its energy is corrected to the usual mesh by the change that r²SCAN shows between the two. In HSE06, where we tested it, that leaves an error of about 2 meV per atom in an insulator, and up to 20 in a metal. Where both functionals give a crystal no moments and a gap of over 0.15 eV, and r²SCAN shows that the coarser mesh displaces its structure, that is corrected in the same way.", "caveats": ["Holding 4f in the core can leave false steps in formation energy against La and Lu, which keep it in the valence. We haven't measured them in HSEsol. A frozen 4f shell overstates the lanthanides' contraction. In our r²SCAN tests against measured cells, insulators' volumes were typically 2% too large with Pr or Nd and 1 to 2% too small with Dy to Tm, against 0.5% too large with Y, La or Lu.", "HSEsol keeps HSE06's screening length, which HSE06's authors chose partly by its agreement with 13 solids' measured band gaps, and this crystal may have been among them.", "Our PAW files hold the 4f electrons of Sm in the core, as those of a trivalent ion, so its 4f moments and levels are left out unless a method treats that shell by name."]}, "notes": ["Sm is calculated as trivalent, with its 4f electrons held in the core, so their moment and levels are left out. Its PAW file is pslibrary's, regenerated by Quantum ESPRESSO 7.5's atomic code with an added f projector that was set by agreement with VASP.", "Holding 4f in the core can leave false steps in formation energy against La and Lu, which keep it in the valence. We haven't measured them in HSEsol. A frozen 4f shell overstates the lanthanides' contraction. In our r²SCAN tests against measured cells, insulators' volumes were typically 2% too large with Pr or Nd and 1 to 2% too small with Dy to Tm, against 0.5% too large with Y, La or Lu."], "values": {"volume_Å3_per_atom": 31.65, "density_g_per_cm3": 5.53, "formation_energy_eV_per_atom": -1.563, "band_gap_eV": 2.96, "least_direct_gap_eV": 2.96, "magnetic_order_without_4f_moments": "none"}, "structure": {"cell": {"a": 4.286, "b": 15.882, "c": 11.158}, "sites": [["Cs", "4c", 0, 0.2563, 0.25], ["Sm", "4a", 0, 0, 0], ["Cd", "4c", 0, 0.5386, 0.25], ["Se", "4c", 0, 0.9387, 0.25], ["Se", "8f", 0, 0.3797, 0.5501]], "relaxed_in": "HSEsol", "starting_structure": "a measured one from the Crystallography Open Database", "before_relaxation": {"space_group": "Cmcm", "cell": {"a": 4.3, "b": 15.779, "c": 11.201}, "sites": [["Cs", "4c", 0, 0.2575, 0.25], ["Sm", "4a", 0, 0, 0], ["Cd", "4c", 0, 0.5407, 0.25], ["Se", "4c", 0, 0.9397, 0.25], ["Se", "8f", 0, 0.3783, 0.5488]]}}, "measured": ["Measured at 153 K: a = 4.300 Å, b = 15.779 Å and c = 11.201 Å (Mitchell et al., Inorganic Chemistry, 2003; COD 4313791). The relaxed volume is 0.1% smaller. In the measured cell, the relaxed fractional coordinates put every atom within 0.04 Å of its measured place."], "notes_on_the_results": {"notes": ["Relaxed CsSmCdSe₃: space group Cmcm, 12 atoms in the primitive cell, 31.65 Å³ per atom, 5.53 g/cm³", "Neighbours: Cs has 8 Se (2 at 3.60, 4 at 3.77 and 2 at 3.88 Å). Sm has 6 Se (4 at 2.93 and 2 at 2.95 Å) [SmSe₆ octahedron, angles 86 to 94°]. Cd has 4 Se (2 at 2.58 and 2 at 2.67 Å) [CdSe₄ tetrahedron, angles 107 to 120°]. Se1 has 2 Cd at 2.67 Å (107° apart), 2 Sm at 2.95 Å and 2 Cs at 3.60 Å. Se2 has 1 Cd at 2.58 Å, 2 Sm at 2.93 Å and 3 Cs (2 at 3.77 and 1 at 3.88 Å). The shortest Sm–Cd distance is 3.57 Å.", "Formation energy: −1.563 eV per atom, from bcc Cs (space group Im-3m), rhombohedral Sm (space group R-3m), hcp Cd (space group P6_3/mmc) and trigonal Se (space group P3_121).", "Magnetism: no moments. Sm's 4f moment is left out, since its 4f electrons are held in the core.", "r²SCAN had relaxed the crystal to 32.94 Å³ per atom.", "Band gap (HSEsol): 2.96 eV, direct, at Γ. On this structure r²SCAN's gap is 2.62 eV, from Γ to the zone-boundary point k = (0, 1, 0), and its least direct gap is 2.65 eV. Here k is in the reciprocal axes of the conventional cell."]}, "run_times": {"this_calculation": ["Our DFT code, r²SCAN single point, 4 runs (12 atoms): from 13 s (24 k-points, spin-polarised) to 26 s (120 k-points) on 4 vCPUs, summing to 69 s.", "Our DFT code, r²SCAN relaxation (12 atoms, 24 k-points, 5 steps): 30 s on 4 vCPUs (Intel Xeon).", "Our DFT code, HSEsol relaxation (12 atoms, 20 k-points, 6 steps): 7.4 min on 16 vCPUs (AMD EPYC).", "Our DFT code, r²SCAN single point with band energies (12 atoms, 24 k-points, bands at 49 k-points): 10 s on 16 vCPUs (Intel Xeon).", "Our DFT code, r²SCAN single point with band energies (12 atoms, 24 k-points, bands at 8 k-points): 16 s on 4 vCPUs (Intel Xeon).", "Our DFT code, HSEsol single point with band energies (12 atoms, 24 k-points, bands at 1 k-point): 82 s on 16 vCPUs (AMD EPYC).", "Together these used 2.5 vCPU-hours."]}}